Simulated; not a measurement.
{"fragment": "SiH3I", "formula": "SiH3I", "face": "Mo₅Si₃(110)", "about": "Part of a network of reactions for the thermal atomic layer deposition of Mo5Si3 on itself. The slab was cut from the crystal at rev-vdW-DF2's lattice (a = 9.661, c = 4.905 Å), and is 6.8 Å thick, with its lowest 39% of atoms held and Si outermost. In rev-vdW-DF2 it had the lowest surface energy of 18 endings of 3 low-index faces that aren't polar, each in its smallest cell, at chemical potentials midway between those of the film's equilibria with its two neighbouring solids. In rev-vdW-DF2's tests of this slab with Cl, CO and an adatom, a finer k-mesh than the energies' moved an energy of adsorption by up to 0.01 eV (0.7%), a wider cell (where the site was the same) by 0.010 eV (0.5%), and more held layers by 0.11 eV (5.8%), where the percentages are of those energies' mean size.", "method": "Plane-wave PAW DFT. rev-vdW-DF2 made the structures and vibrations, from starts that learned potentials proposed, and r²SCAN+rVV10, optB88-vdW and RPBE are single points on those structures. optB88-vdW is close kin to rev-vdW-DF2, so their agreement shows little, and RPBE has no dispersion, so it binds large fragments too weakly. A star marks what is adsorbed. Each fragment is alone in its cell on a clean face, where a film that grows is crowded and rough. Energies are electronic, with no zero-point energy unless they say so. The slab is Mo30Si24, with its lowest 21 atoms held, in a cell of 1.01 nm² by 22.5 Å, with a dipole correction. Its k-mesh is 2×2 shifted for structures and 3×3 for energies, which are extrapolated from a Gaussian smearing of 0.2 eV. Each energy had a search for lower electronic states. rev-vdW-DF2's also tested for a magnet, and the other methods have spin only where it found one. Free molecules and solids were relaxed in rev-vdW-DF2 too, in cells and meshes of their own, and each method has one cutoff for them and the slab. Atoms count as bonded within 1.22 times the sum of their covalent radii plus 0.1 Å, and hollows of different stacking aren't told apart. Wavenumbers are with the slab held still, so by the reduced mass the stretch of a bond to one of its atoms is too low, by up to about half where that atom is much the lighter.", "search": "The learned potential PET-MAD relaxed 40 starts, which were made by bringing the free molecule down onto the face, and as that could put its centre on the slab, 24 more that were docked. It then tried 16 changes to the lowest. Another learned potential relaxed 96 more starts. DFT relaxed 3 of the proposed structures.", "known_errors": ["Against 9 binding energies of H, O and small molecules on Ru, Rh and Ir, derived from measurements, the mean absolute error was 0.33 eV (29% of the mean size) in rev-vdW-DF2, 0.49 (43%) in r²SCAN+rVV10, 0.33 (29%) in optB88-vdW and 0.29 (25%) in RPBE. In rev-vdW-DF2, all of them were too strong. RPBE's error is mostly that of NH₃ and two alkanes, which it binds too weakly or not at all. In rev-vdW-DF2, 7 differences between them of over 0.2 eV (0.61 on average) were 25% off, and 100% had the right sign. So rev-vdW-DF2 missed our pass mark (0.2 eV and 25%, with differences under 50% off and 85% right in sign). Trends between faces are barely tested. No measured case had a halogen, a precursor or a large ligand, or was on Mo or a compound.", "A random 75 early fragments were searched again, about three times as hard and from another seed. In rev-vdW-DF2 that found a state over 0.1 eV lower (3% of a mean formation energy) in 6 of them, by at most 0.8 eV. The larger ones among them had had about 50 to 65 starts on PET-MAD, where later ones have 112."], "first_starts_that_became_something_else_on_PET-MAD": {"SiH2I* + H*": 9}, "adsorption_energy_eV": {"reaction": "SiH3I(g) → SiH3I*", "rev-vdW-DF2": -1.41, "r²SCAN+rVV10": -1.54, "optB88-vdW": -1.3, "RPBE": -0.55, "range": "0.99 eV, 82% of their mean size (0.24 eV without RPBE)", "signs": "agree"}, "formation_energy_eV": {"reaction": "SiH4(g) + HI(g) → SiH3I* + H2(g)", "rev-vdW-DF2": -2.07, "r²SCAN+rVV10": -2.23, "optB88-vdW": -1.97, "RPBE": -1.16, "range": "1.07 eV, 58% of their mean size (0.26 eV without RPBE)", "signs": "agree"}, "desorption": {"about": "Whole, by detailed balance with an ideal gas, assuming that every collision sticks with no barrier, on 15 sites a nm². It may react sooner. The adsorbate's atoms vibrate harmonically on a rigid slab, with imaginary modes and those under 50 cm⁻¹ raised to that, which understates the entropy of what is loosely bound.", "°C": [200, 300, 400], "rev-vdW-DF2_zero_point_change_on_adsorbing_eV": -0.02, "free_energy_of_adsorption_at_10_Pa_eV": {"rev-vdW-DF2": [-0.17, 0.08, 0.34], "r²SCAN+rVV10": [-0.3, -0.04, 0.21], "optB88-vdW": [-0.06, 0.2, 0.45], "RPBE": [0.69, 0.95, 1.2]}, "log10_rate_constant_per_s": {"rev-vdW-DF2": [2.0, 4.5, 6.3], "r²SCAN+rVV10": [0.6, 3.4, 5.3], "optB88-vdW": [3.2, 5.5, 7.1], "RPBE": [11.2, 12.1, 12.7], "range": [10.6, 8.7, 7.4], "range_without_RPBE": [2.6, 2.1, 1.8]}}, "in_rev-vdW-DF2": {"bonded": "Si to 2 Mo; H to 1 Mo (×2)", "bonds_to_the_slab_Å": {"Si1–Mo(s)": [2.53, 2.55], "H3–Mo(s)": [1.79], "H4–Mo(s)": [1.8]}, "own_bonds_Å": {"Si1–H2": 1.49, "Si1–H3": 1.72, "Si1–H4": 1.7, "Si1–I5": 2.5}, "bader_charge_e": -0.4, "bader_charges_e": {"Si1": 1.67, "H2": -0.63, "H3": -0.46, "H4": -0.48, "I5": -0.51}, "work_function_eV": {"clean": 4.92, "with_it": 4.97}, "d_band_centre_of_the_bonded_atoms_when_clean_eV": -0.32, "largest_move_of_a_slab_atom_Å": 0.21, "wavenumbers_cm-1": "24 25 73 123 251 346 443 488 648 726 938 1081 1562 1582 2135", "poses_and_their_eV_above_it_on_the_structures_mesh": [["Si to 2 Mo; H to 1 Mo (×2)", 0.0], ["Si to 1 Mo and 1 Si; H to 1 Mo; I to 1 Mo", 0.37]], "structure_Å": "Si1 0.00 0.00 1.29; H2 -0.98 0.60 2.24; H3 -0.60 -1.56 0.88; H4 0.70 1.50 0.90; I5 1.66 -1.07 2.82; Mo(s) 0.99 1.05 -0.81; Mo(s) -0.89 -1.08 -0.82"}, "doubts": ["Some of these results are doubtful; see the notes after them."], "notes_on_the_results": {"doubts": ["In DFT 1 of its 3 starts didn't stay whole, and the lowest of those became SiH2I* + H*, so this minimum may be a high and short-lived one, whose energy is no guide to how strongly the face binds it."]}, "run_times": ["a search for a fragment's poses with the learned potential PET-MAD (59 atoms): 329 s on 16 vCPUs (AMD EPYC).", "relaxations with a learned potential, and not DFT (59 atoms): 11 s on one shared H100.", "rev-vdW-DF2 relaxation of a slab, 4 runs (54 to 59 atoms): 20 to 158 s each on 16 vCPUs (AMD EPYC).", "rev-vdW-DF2 single point on a slab, with a search for lower electronic states, 3 runs (54 to 59 atoms): 14 to 207 s each on 16 vCPUs (AMD EPYC, Intel Xeon).", "r²SCAN+rVV10 single point on a slab, with a search for lower electronic states, 2 runs (54 to 59 atoms): 105 to 235 s each on 16 vCPUs (Intel Xeon).", "optB88-vdW single point on a slab, with a search for lower electronic states, 2 runs (54 to 59 atoms): 19 to 27 s each on 16 vCPUs (AMD EPYC).", "RPBE single point on a slab, with a search for lower electronic states, 2 runs (54 to 59 atoms): 16 to 23 s each on 16 vCPUs (AMD EPYC).", "rev-vdW-DF2 force constants of an adsorbate by finite differences in the DFT code (59 atoms): 246 s on 16 vCPUs (AMD EPYC)."]}